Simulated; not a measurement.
{"formula": "CaSO4", "space_group": "P6_222", "property": "large polarons", "method": {"name": "r²SCAN, by Fröhlich's model and Feynman's solution of it, from the band masses, the Born charges and the vibrations at Γ", "program": "dft", "known_error": "In our tests on six simple semiconductors and halides, the electrons' coupling lay within 20% of the value that follows from measurements in five (listed by Devreese, arXiv:cond-mat/0004497) and was half of it in CuCl (whose measured phonon we took from memory), and holes, edges of d or f bands and compounds of Pb, Bi or Po weren't tested."}, "notes": ["Masses are in electron masses, at the polar phonons' energy from each band edge, and α is the Fröhlich coupling. The model leaves out short-range forces, which can trap a carrier whatever its α.", "The remaining notes are on the crystal's structure and ground state.", "A real form can lie above another if it is made at high pressure or temperature. DFT can also misrank two forms, as r²SCAN puts rutile above anatase, and hcp Co above bcc.", "The gap in r²SCAN is typically 20 to 30% too narrow, by our tests."], "values": {"electron_frohlich_coupling": 3.31, "electron_polaron_binding_meV": 202, "electron_polaron_mass_m_e": 1.3, "hole_frohlich_coupling": 8.14, "hole_polaron_binding_meV": null, "hole_polaron_mass_m_e": null, "mean_longitudinal_polar_phonon_meV": 58}, "structure": {"cell": {"a": 6.987, "c": 6.28}, "sites": [["Ca", "3c", 0.5, 0, 0], ["S", "3d", 0.5, 0, 0.5], ["O", "12k", 0.1363, 0.4472, 0.3082]], "relaxed_in": "r²SCAN", "starting_structure": "a measured one from the Crystallography Open Database"}, "ground_state": {"method": "r²SCAN", "program": "dft", "energy_above_hull_meV_per_atom": 13, "magnetic_order": "none"}, "notes_on_the_results": {"notes": ["ε∞ is 2.34 and ε₀ is 5.95, and 1/ε∞ − 1/ε₀, as a mean over directions, is 0.257. The longitudinal polar modes that screen most lie between 41 and 151 meV. One mean stands for them only roughly.", "Electrons, at Γ: the conductivity mass is 0.65, and α uses ⟨√m⟩² = 0.65. Summed over the polar modes, α is 3.31, and with a mean phonon of 58 meV the length √(ħ/2mω) is 10.0 Å. The polaron is bound by 202 meV, and its mass is 1.3.", "Holes, at Γ: the conductivity mass is 3.9, and α uses ⟨√m⟩² = 3.9. Summed over the polar modes, α is 8.14, and with a mean phonon of 58 meV the length √(ħ/2mω) is 4.1 Å. The polaron is bound by 580 meV, and its mass is 160. The polaron's binding and mass count as no value, since so strongly coupled a carrier may well trap itself and hop, which a large polaron's model doesn't describe. Another valley at H, 0.15 eV further from the gap, is left out.", "The remaining notes are on the crystal's structure and ground state.", "The crystal lies 13 meV per atom above another structure of this formula, a measured one (COD 9017811) in space group Cmcm."]}, "run_times": {"this_property": ["r²SCAN DFPT Γ-point phonons, permittivity and Born charges with their ground state (18 atoms, 4×4×4 k-mesh, further k-points of its own for the field's response): 37 s on 16 vCPUs (AMD EPYC).", "r²SCAN single point with band energies, 4 runs (18 atoms, 4×4×4 k-mesh): from 15 s (bands at 9 k-points) to 27 s (bands at 42 k-points) on 4 vCPUs (AMD EPYC), summing to 74 s.", "Together these used 15 vCPU-minutes."]}}